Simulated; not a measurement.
{"formula": "Pr2CuO4", "space_group": "I4/mmm", "property": "Bader charges", "method": {"name": "r²SCAN+U (U = 3 eV on Cu), with Bader's analysis of the density", "program": "our DFT code", "known_error": "In our tests on ten compounds of lanthanides with 4f in the core, our DFT code's charge on the lanthanide was 0.03 to 0.08 e higher than VASP's, and no other element's differed by more."}, "notes": ["Sites are numbered by element in the order of the structure's list, and are given only where an element's atoms differ by 0.05 e or more.", "A Bader charge is not an oxidation state: in a salt it's usually smaller, and in an alloy it also counts how the atoms share the space.", "Our own script averages the atoms' charges, and gives any maximum of the density on a bond between two like atoms of a non-metal or metalloid to those atoms.", "The remaining notes are on the crystal's structure and ground state.", "Pr is calculated as trivalent, with its 4f electrons held in the core, so their moment and levels are left out. Its PAW file is pslibrary's, regenerated with an added f projector that was set by agreement with VASP.", "Pr's filled 4f level can really lie above the anions' bands, and narrow the gap greatly.", "In our tests on ten oxides and oxychlorides of divalent Cu, the gap in r²SCAN with a U missed measured ones by 0.4 eV on average, and was from 1.0 too narrow to 0.4 too wide.", "r²SCAN+U can choose the wrong magnetic order, or give one to a crystal that really has none."], "caution": "The crystal's structure or ground state is in some doubt; see the notes after the results.", "structure": {"cell": {"a": 3.984, "c": 12.405}, "sites": [["Pr", "4e", 0, 0, 0.3514], ["Cu", "2a", 0, 0, 0], ["O", "4c", 0, 0.5, 0], ["O", "4d", 0, 0.5, 0.25]], "relaxed_in": "r²SCAN+U (U = 3 eV on Cu)", "starting_structure": "a measured one from the Crystallography Open Database"}, "values": {"mean_charges_e": {"Pr": 2.18, "Cu": 1.03, "O": -1.35}, "charges_of_unlike_sites_e": {"O1": -1.3, "O2": -1.4}, "mean_basin_volumes_Å3": {"Pr": 16.6, "Cu": 12.3, "O": 13.2}}, "ground_state": {"method": "r²SCAN+U", "program": "our DFT code", "energy_above_hull_meV_per_atom": 0, "magnetic_order_without_4f_moments": "antiferromagnetic"}, "notes_on_the_results": {"notes": ["The remaining notes are on the crystal's structure and ground state.", "Learned potentials relaxed some other structures of this formula and put them higher, and DFT didn't calculate them, so one may still be lower."]}, "run_times": {"this_property": ["Our DFT code, r²SCAN+U single point with Bader charges (14 atoms, 200 k-points, spin-polarised): 22 s on 16 vCPUs (AMD EPYC)."]}}